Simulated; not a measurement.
{"formula": "IrV3O9", "space_group": "C2/c", "property": "point defect", "of": {"defect": "Mo on V's site", "site": ["V", "4e", 0, 0.4746, 0.25]}, "method": {"name": "HSE06 supercell at one k-point, with the atoms held where r²SCAN left them after a search in PBEsol, and corrected for its size", "program": "VASP 6.6.1, with our DFT code for the band gap and the permittivities, and pydefect 0.10.1 for the correction"}, "notes": ["Charges from +1 to −1 were calculated, in a supercell of 78 atoms whose images lie 10.1 Å apart. There, at one mean-value k-point, away from Γ, VASP relaxed twelve defect structures with PBEsol, and then, with r²SCAN, the best at each charge that the defect held. A relaxation stops, often at its first step in the second functional, once it is predicted to gain under 4 meV more in the first or 8 meV in the second, and that gain is counted. One that runs out of steps may have up to 50 meV left. The size correction (after Kumagai and Oba) uses a static permittivity of 10.7 to 13.1 by axis. Of two sites it is on the one that is lowest at a charge of +1, by 0.01 eV in PBEsol. Its other charges were started only there, and on another site its levels may differ.", "Only the nearest neighbours are listed, so longer bonds may be left out."], "caution": "Some of these results are doubtful; see the notes after them.", "values": {"host_band_gap_eV": 1.67, "stable_charges": [1, 0], "further_charges_may_be_stable": true, "transition_levels": [{"charges": "+1/0", "above_valence_band_eV": 0.9, "below_conduction_band_eV": 0.77}]}, "structure": {"cell": {"a": 14.072, "b": 6.981, "c": 10.053, "beta": 126}, "sites": [["Ir", "4c", 0.25, 0.25, 0], ["V", "4e", 0, 0.4746, 0.25], ["V", "8f", 0.1221, 0.1002, 0.1814], ["O", "4a", 0, 0, 0], ["O", "8f", 0.0732, 0.327, 0.1953], ["O", "8f", 0.1026, 0.3922, 0.9095], ["O", "8f", 0.1619, 0.0392, 0.8418], ["O", "8f", 0.2314, 0.1254, 0.1613]], "relaxed_in": "r²SCAN", "starting_structure": "a calculated one from the Alexandria database"}, "ground_state": {"method": "r²SCAN", "program": "our DFT code", "energy_above_hull_meV_per_atom": 4, "magnetic_order": "none"}, "notes_on_the_results": {"notes": ["VASP then ran HSE06 on four of the defect's structures and on the perfect cell, with the atoms held. Those are the states that were stable in r²SCAN or might become so, with any other spin that lay lowest in PBEsol but that neither of the two could hold, and the hybrid hasn't tested any other charge. The valence-band top is the perfect cell's highest level, moved by r²SCAN's step from its k-point to the true top, and the gap of 1.7 eV is HSE06's by our DFT code. These values leave out spin–orbit coupling, which narrows the ground state's gap by 0.07 eV.", "As the Fermi level rises through the gap, the defect's charge goes from +1 to 0. (+1/0) lies 0.90 eV above the valence-band top and 0.77 eV below the conduction-band bottom. No negative state was found to be stable in the gap (but no starting structure put a second electron into the first one's distortion).", "Counting from the valence-band top, the study from r²SCAN's energies, in the same gap, has (+1/0) at 1.23 eV. That study's energy at a charge of 0 isn't plain r²SCAN's, whose self-interaction tends to spread a carrier. The trapped electron's energy is taken from its orbital, as calculated in the same structure without that carrier. Not all of that study's levels are settled.", "At a charge of +1, it has 4 O at 1.74 to 1.79 Å, where V had 4 O at 1.67 to 1.76 Å. At a charge of 0, with one unpaired electron and 57% of the atoms' spin on one V, it has 4 O at 1.76 to 1.80 Å, where V had 4 O at 1.67 to 1.76 Å.", "At a charge of 0, HSE06 leaves a force of 1.9 eV/Å, net of any in the perfect cell, on an atom, so that state might gain up to some tenths of an eV by relaxing. With self-interaction taken out, the study in r²SCAN traps an electron 0.44 eV from the conduction-band bottom, at a charge of 0. Methods can differ by half an eV or more on such a carrier, even on one structure.", "Where Mo has a partly filled d or f shell, its levels are less sure, since its structures and spins come from semilocal functionals, and a hybrid too can misplace such a shell. At a charge of −1 the extra electrons spread widely from each of the search's usual starting structures that settled in PBEsol, whose conduction band lies too low. So four distorted starting structures were relaxed again at a k-point where that band lies 0.07 eV higher. None gave a settled structure with those electrons localised in the gap. A DX centre isn't ruled out.", "The remaining notes are on the crystal's structure and ground state.", "In our tests on compounds of Rh, Ir, Pd, Pt or Au with oxygen or a halogen, so narrow a gap in r²SCAN was typically 45 to 65% narrower than HSE06's, which may itself be too wide."], "on_the_method": {"known_error": "Twenty donors' levels were 0.13 eV from measured ones on average, but the eight deeper than 0.1 eV were 0.3 off and the worst 1.2."}}, "run_times": {"this_property": ["Our DFT code, r²SCAN single point (26 atoms, 30 k-points): 15 s on 4 vCPUs (Intel Xeon).", "Our DFT code, HSE06 single point with band energies (26 atoms, 45 k-points, bands at 3 k-points): 7.9 min on 16 vCPUs (Intel Xeon).", "Our DFT code, r²SCAN single point with band energies (26 atoms, 60 k-points, bands at 4 k-points): 13 s on 16 vCPUs (Intel Xeon).", "Our DFT code, r²SCAN DFPT Γ-point phonons, permittivity and Born charges with their ground state (26 atoms, 60 k-points, further k-points of its own for the field's response): 5.2 min on 16 vCPUs (Intel Xeon).", "pydefect, finite-size charge corrections, 16 runs: 1 to 4 s each on 4 vCPUs (AMD EPYC), summing to 36 s.", "Its runs, timed or not, include those on the perfect crystal, and the semilocal search for the defect's structures."]}}